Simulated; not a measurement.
{"formula": "Ca5Mg4Rh4", "space_group": "I4/m", "property": "Bader charges", "method": {"name": "r²SCAN, with Bader's analysis of the density", "program": "our DFT code", "known_error": "In our tests on over 100 crystals, our DFT code's and VASP's mean charges of an element differed by 0.01 e in the median, and by about 0.3 e at most, in perchlorates, where our DFT code's match a calculation with all the electrons."}, "notes": ["Sites are numbered by element in the order of the structure's list, and are given only where an element's atoms differ by 0.05 e or more.", "A Bader charge is not an oxidation state: in a salt it's usually smaller, and in an alloy it also counts how the atoms share the space.", "Our own script averages the atoms' charges, and gives any maximum of the density on a bond between two like atoms of a non-metal or metalloid to those atoms.", "Electrons between the atoms, as in an electride, count as an atom's unless the density has a maximum there."], "structure": {"cell": {"a": 11.67, "c": 4.235}, "sites": [["Ca", "2a", 0, 0, 0], ["Ca", "8h", 0.2931, 0.3676, 0], ["Mg", "8h", 0.1109, 0.5806, 0], ["Rh", "8h", 0.0533, 0.2533, 0]], "relaxed_in": "r²SCAN", "starting_structure": "a calculated one from the Alexandria database"}, "values": {"mean_charges_e": {"Ca": 1.25, "Mg": 1.33, "Rh": -2.89}, "charges_of_unlike_sites_e": {"Ca1": 1.14, "Ca2": 1.27}, "mean_basin_volumes_Å3": {"Ca": 15.5, "Mg": 8.5, "Rh": 44.2}}, "ground_state": {"method": "r²SCAN", "program": "our DFT code", "energy_above_hull_meV_per_atom": 39, "magnetic_order": "none"}, "run_times": {"this_property": ["Our DFT code, r²SCAN single point with Bader charges (13 atoms, 324 k-points): 12 s on 16 vCPUs (AMD EPYC)."]}}